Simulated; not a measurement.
{"formula": "La7Pt3", "space_group": "P6_3mc", "property": "surface energy and work function", "of": {"face": "(1 0 -1 0)", "termination": "La, with 2 La at 0.48 Å beneath it as cut"}, "method": {"name": "r²SCAN on a slab", "program": "dft", "known_error": "In our r²SCAN tests, work functions were 0.2 eV too low on average and up to 0.7 (37 faces of 16 crystals), and five elements' mean surface energies within 21% of measurement; compounds' are untested."}, "notes": ["The surface stress is rough: in our test on one face of a metal, it went from 0.8 to 1.9 N/m with the mesh and the thickness.", "The cut breaks 23.4 La–La (3.56 to 4.01 Å) and 11.7 La–Pt (3.00 to 3.67 Å) bonds per nm², for the two new faces together.", "The slab is bare and stoichiometric. A learned potential (PET-OMat) chose its cut and starting positions, from which r²SCAN relaxed it. A reconstruction may have been missed, and no other thickness was tried.", "The values leave out spin–orbit coupling."], "values": {"surface_energy_J_per_m2": 0.85, "work_function_eV": 2.56, "tensile_surface_stress_averaged_over_directions_N_per_m": 1.0, "outer_atoms_move_out_from_slab_middle_A": {"La": 0.12}}, "structure": {"cell": {"a": 10.347, "c": 6.618}, "sites": [["La", "2b", "1/3", "2/3", 0], ["La", "6c", 0.1265, 0.8735, 0.2189], ["La", "6c", 0.4636, 0.5364, 0.5283], ["Pt", "6c", 0.1883, 0.8117, 0.769]], "relaxed_in": "r²SCAN", "starting_structure": "a calculated one from the Materials Project", "slab": {"atoms": 40, "thickness_A": 17.9, "surface_cell": {"a": 6.62, "b": 10.35, "gamma": 90.0}}}, "ground_state": {"method": "r²SCAN", "program": "dft", "energy_above_hull_meV_per_atom": 0, "magnetic_order": "none"}, "run_times": {"this_property": ["The learned potential PET-OMat, first guess at the structure, which DFT may not use (20 atoms): 8 s on 4 vCPUs (AMD EPYC).", "The learned potential PET-OMat, screening and relaxations of candidate slabs, 3 runs (at most 112 atoms): from 2.0 min (1 face) to 3.8 min (11 faces) on 16 vCPUs (AMD EPYC), summing to 8.7 min.", "r²SCAN relaxation in a fixed cell, 5 runs (cell with vacuum): from 69 s (40 atoms, 16 k-points, 6 steps) to 8.3 min (80 atoms, 12 k-points, 6 steps) on 16 vCPUs (AMD EPYC), summing to 18 min.", "r²SCAN single point, 9 runs: from 56 s (20 atoms, 360 k-points) to 8.7 min (80 atoms, 24 k-points, cell with vacuum) on 16 vCPUs (AMD EPYC), summing to 24 min.", "Together these used 14 vCPU-hours.", "These runs were for 5 cuts of its faces together."]}}